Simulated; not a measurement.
{"material": "amorphous SiO₂/largely crystalline HfO₂ with an oxide layer of 75% Mg and 25% Ca", "family": "dipole layers between amorphous silica and largely crystalline hafnia", "design": {"dopant": "Mg", "codopant": "Ca", "share": 25}, "added_cations_1e14_per_cm2": {"Ca": 1.81, "Mg": 5.44}, "method": "Learned potentials made this structure. NEP89 quenched the two films, and PET-MAD relaxed them, and then, with every mass set to 25 u, melted the middle of the stack at 5000 K, held it at 3200 K for 4.5 ps, cooled it to 1400 K in 9 ps and then to 100 K, and relaxed it. r²SCAN at 500 eV (PAW, Γ point, dipole correction) then relaxed it for up to 12 steps, towards 0.12 eV/Å. Atoms tagged 0 stayed where the potentials put them, and those tagged 2 moved as one body. The undoped stacks' and crystalline oxides' values were calculated beforehand in the DFT code, with the same PAW files. A threshold shift is the vacuum step of a blank, which is the same stack with a layer of HfO₂, less this stack's.", "check_against_measurements": "This method missed its check: for six elements, differences between mean shifts were 0.32 V off, where 0.25 was allowed and predicting no change gives 0.44. That supports a large change's direction, and not its size. The other quantities are unchecked. No measured shift was compared for Ca.", "limits": "There is no silicon channel, gate metal or fixed charge, and the layer was put at the interface by hand. The potentials have no explicit long-range electrostatics. PET-MAD's energies favour large dipoles more than r²SCAN's do, so it probably exaggerates differences between layers. The slab's free faces can set its gap. The melt's height is fixed by an assumed volume for each oxide, which the added thickness mostly repeats.", "note": "This is one small glass. Its step scatters from glass to glass by 0.6 to 1.2 V, depending on the layer, so only the mean of many is a prediction. A state's shares are as the DFT code divides it among the atoms, and another division would give other shares.", "zero_of_the_shifts": "The blank only adds HfO₂ to HfO₂, which should shift nothing, yet its vacuum step lies 0.26 ± 0.05 V from that of the stack with no layer, for an unknown cause. So the zero of these shifts is unsure by about that much, and those from the blank were mostly more negative than the measured ones.", "threshold_shift_of_all_cells_V": {"mean": -0.391, "standard_error": 0.074, "cells": 128, "mean_from_the_stack_with_no_layer": -0.126}, "r2SCAN": {"vacuum_step_hafnia_less_silica_eV": -0.863, "slab_gap_eV": 4.439, "highest_filled_state_shares": {"O": 0.94, "Si": 0.01, "Hf": 0.04, "Mg": 0.01, "Ca": 0.0}, "lowest_empty_state_shares": {"O": 0.39, "Si": 0.0, "Hf": 0.61, "Mg": 0.0, "Ca": 0.0}, "threshold_shift_V": -0.839, "largest_force_left_eV_per_angstrom": 0.754, "dopants": {"Ca": {"effective_coordination_number": 5.54, "oxygen_bond_angstrom": 2.362, "share_of_its_oxygens_on_Si": 0.46, "share_of_its_oxygens_on_Hf": 0.85}, "Mg": {"effective_coordination_number": 4.45, "oxygen_bond_angstrom": 2.054, "share_of_its_oxygens_on_Si": 0.54, "share_of_its_oxygens_on_Hf": 0.75}}, "Si_O_Si_bridges": 38, "oxygens_on_one_Si": 20, "O_O_bonds": 0}, "structure_from_the_learned_potentials": {"cell_angstrom": [10.5, 10.5, 28.0], "elements": "O O O O O Si Si Si Si O Si Si O O O O O O O O Si Si O O Si Si O O O O Si O O Si Si O O Si O O Si Si Si Si O Si O O O O O O Si Si O O O Si O O O O O Si O O O O O Si O O Hf O Hf Hf Hf Hf O O O O O O O O O O O Hf O O O O O O O O O O O O O O Hf Hf Hf O O O O O Hf Hf Hf O O O O O Hf Hf Hf Hf Hf Hf O Hf O Hf Hf O O O O O Hf Hf O O Hf O O O Mg O O Mg Ca O O Mg O Ca O O Mg O Mg Mg", "tags": "0110100111100100111001010110001111000011111110111000011100000000001110012211112111212112212221211212122112122121212112121221222211221111212221121111111111111111", "positions_angstrom": [[1.5, 6.109, 8.548], [8.804, 9.998, 14.041], [0.32, 8.677, 12.559], [9.453, 1.032, 5.221], [3.89, 3.126, 18.658], [4.208, 8.184, 6.226], [9.647, 2.476, 6.016], [9.881, 4.874, 10.689], [3.773, 6.39, 12.769], [4.486, 9.815, 11.299], [7.2, 4.008, 9.44], [3.072, 6.487, 8.415], [7.533, 4.379, 7.917], [1.749, 2.943, 11.974], [8.498, 3.562, 5.602], [2.8, 2.696, 7.54], [1.933, 1.533, 9.724], [3.172, 3.798, 9.96], [6.204, 9.307, 13.637], [9.347, 2.106, 7.579], [7.524, 4.675, 6.331], [1.798, 3.084, 10.407], [7.769, 8.031, 7.66], [8.76, 7.108, 13.639], [6.704, 9.218, 7.69], [0.337, 7.238, 8.886], [10.147, 5.177, 12.235], [3.265, 4.152, 5.456], [8.193, 6.123, 5.946], [9.105, 8.671, 5.42], [4.266, 4.91, 10.432], [5.732, 4.478, 9.919], [9.164, 0.573, 9.788], [7.864, 1.38, 10.642], [9.963, 10.041, 5.732], [0.976, 9.902, 5.213], [5.645, 8.907, 6.505], [2.952, 1.328, 8.405], [6.567, 0.428, 10.657], [4.188, 4.991, 12.053], [7.555, 5.054, 15.658], [4.844, 9.018, 12.769], [10.32, 9.932, 13.492], [3.061, 2.006, 15.839], [9.97, 6.435, 10.069], [2.338, 2.895, 5.984], [8.305, 1.891, 12.044], [3.785, 6.372, 9.878], [8.322, 4.585, 10.432], [3.351, 7.867, 7.579], [0.69, 3.065, 5.851], [9.98, 10.101, 7.355], [4.397, 5.188, 6.094], [5.257, 10.316, 9.941], [5.819, 9.093, 9.047], [7.696, 3.996, 14.505], [5.934, 4.643, 5.891], [2.359, 10.478, 5.828], [3.961, 5.355, 7.662], [3.424, 9.337, 5.406], [2.252, 0.192, 7.46], [2.692, 1.472, 5.233], [4.458, 0.77, 8.668], [8.807, 7.499, 6.553], [10.143, 7.243, 7.416], [4.354, 6.725, 5.479], [0.663, 8.64, 9.549], [0.41, 3.833, 9.966], [7.374, 2.421, 9.507], [9.003, 0.622, 8.136], [7.481, 0.161, 7.706], [2.304, 6.974, 12.335], [3.904, 4.981, 22.358], [5.054, 3.23, 22.783], [8.148, 8.556, 18.352], [7.73, 8.336, 14.727], [0.219, 6.85, 17.106], [1.93, 8.036, 13.988], [10.304, 3.24, 22.787], [1.443, 10.32, 19.116], [1.673, 2.028, 16.829], [6.746, 3.109, 19.158], [2.612, 3.238, 22.734], [9.974, 1.931, 15.094], [5.375, 4.981, 20.969], [1.401, 3.17, 19.188], [9.167, 8.232, 16.381], [5.374, 8.483, 20.967], [10.301, 10.239, 22.782], [7.878, 1.487, 18.595], [7.859, 10.237, 22.732], [7.901, 8.487, 20.775], [5.375, 1.484, 20.964], [4.958, 7.432, 12.374], [2.61, 10.234, 22.729], [0.868, 6.71, 15.101], [1.738, 6.751, 19.037], [2.654, 1.49, 20.774], [1.284, 8.541, 17.163], [2.652, 8.488, 20.77], [3.799, 3.419, 15.87], [5.051, 10.233, 22.779], [5.049, 6.731, 22.782], [9.175, 5.222, 16.202], [5.569, 6.787, 17.17], [1.24, 10.24, 21.256], [5.339, 10.203, 17.546], [7.903, 4.986, 20.777], [10.3, 6.736, 22.783], [3.974, 10.35, 19.009], [7.858, 6.74, 22.733], [6.683, 8.762, 16.784], [6.493, 3.234, 21.257], [2.68, 1.499, 18.711], [1.243, 3.24, 21.259], [0.807, 9.739, 14.767], [6.619, 6.925, 18.84], [7.904, 1.489, 20.776], [6.722, 10.158, 19.092], [7.861, 3.237, 22.734], [2.636, 4.777, 18.691], [3.902, 8.482, 22.355], [9.152, 8.486, 22.36], [0.041, 3.275, 16.511], [6.489, 6.733, 21.258], [9.156, 4.986, 22.361], [2.608, 6.738, 22.725], [3.907, 1.483, 22.358], [4.233, 8.356, 17.433], [0.967, 2.265, 13.615], [6.491, 10.235, 21.257], [0.124, 8.488, 20.97], [6.501, 1.393, 17.078], [9.192, 2.852, 17.879], [2.588, 1.55, 14.383], [6.605, 4.726, 16.955], [9.156, 1.489, 22.361], [2.609, 8.681, 18.667], [0.126, 1.492, 20.971], [2.653, 4.983, 20.772], [1.238, 6.737, 21.254], [9.108, 10.345, 18.03], [3.53, 9.205, 13.704], [0.124, 4.987, 20.968], [9.988, 5.466, 14.19], [3.532, 6.366, 14.39], [9.38, 6.963, 18.607], [9.836, 7.145, 11.998], [7.866, 1.769, 14.167], [0.925, 4.012, 14.678], [1.241, 4.94, 17.145], [10.423, 9.884, 16.569], [6.821, 6.542, 15.43], [8.212, 4.903, 18.634], [3.841, 0.9, 16.731], [0.252, 0.645, 12.48], [5.442, 3.214, 17.47], [3.975, 5.653, 17.466], [2.605, 5.033, 15.477], [0.514, 10.256, 10.583]]}, "structure_after_r2SCAN": {"cell_angstrom": [10.5, 10.5, 28.0], "elements": "O O O O O Si Si Si Si O Si Si O O O O O O O O Si Si O O Si Si O O O O Si O O Si Si O O Si O O Si Si Si Si O Si O O O O O O Si Si O O O Si O O O O O Si O O O O O Si O O Hf O Hf Hf Hf Hf O O O O O O O O O O O Hf O O O O O O O O O O O O O O Hf Hf Hf O O O O O Hf Hf Hf O O O O O Hf Hf Hf Hf Hf Hf O Hf O Hf Hf O O O O O Hf Hf O O Hf O O O Mg O O Mg Ca O O Mg O Ca O O Mg O Mg Mg", "tags": "0110100111100100111001010110001111000011111110111000011100000000001110012211112111212112212221211212122112122121212112121221222211221111212221121111111111111111", "positions_angstrom": [[1.5, 6.109, 8.548], [8.542, 9.831, 13.583], [0.393, 8.62, 12.669], [9.453, 1.032, 5.221], [3.273, 2.854, 18.116], [4.208, 8.184, 6.226], [9.647, 2.476, 6.016], [9.807, 4.826, 10.527], [3.608, 6.4, 12.873], [4.328, 9.854, 11.217], [7.111, 4.031, 9.425], [3.072, 6.487, 8.415], [7.533, 4.379, 7.917], [1.535, 2.957, 11.813], [8.498, 3.562, 5.602], [2.8, 2.696, 7.54], [1.899, 1.535, 9.669], [3.094, 3.848, 9.927], [5.958, 9.483, 13.486], [9.347, 2.106, 7.579], [7.524, 4.675, 6.331], [1.7, 3.113, 10.281], [7.769, 8.031, 7.66], [8.648, 6.977, 13.237], [6.704, 9.218, 7.69], [0.353, 7.234, 8.879], [10.124, 4.856, 12.09], [3.265, 4.152, 5.456], [8.193, 6.123, 5.946], [9.105, 8.671, 5.42], [4.183, 4.938, 10.469], [5.643, 4.466, 9.937], [9.115, 0.587, 9.768], [7.848, 1.412, 10.588], [9.963, 10.041, 5.732], [0.976, 9.902, 5.213], [5.645, 8.907, 6.505], [2.952, 1.328, 8.405], [6.503, 0.513, 10.733], [4.041, 5.032, 12.081], [7.015, 4.841, 15.071], [4.592, 9.084, 12.71], [10.133, 9.905, 13.322], [2.38, 1.809, 15.251], [10.047, 6.409, 10.085], [2.338, 2.895, 5.984], [8.357, 2.03, 11.939], [3.757, 6.406, 9.887], [8.235, 4.666, 10.356], [3.351, 7.867, 7.579], [0.69, 3.065, 5.851], [9.98, 10.101, 7.355], [4.397, 5.188, 6.094], [5.227, 10.343, 9.951], [5.86, 9.137, 9.077], [7.19, 3.73, 13.978], [5.934, 4.643, 5.891], [2.359, 10.478, 5.828], [3.961, 5.355, 7.662], [3.424, 9.337, 5.406], [2.252, 0.192, 7.46], [2.692, 1.472, 5.233], [4.458, 0.77, 8.668], [8.807, 7.499, 6.553], [10.143, 7.243, 7.416], [4.354, 6.725, 5.479], [0.723, 8.623, 9.528], [0.306, 3.802, 9.724], [7.306, 2.44, 9.47], [9.003, 0.622, 8.136], [7.481, 0.161, 7.706], [2.074, 6.842, 12.595], [3.19, 4.727, 21.745], [4.34, 2.976, 22.17], [7.491, 8.295, 17.852], [7.536, 8.166, 14.292], [-0.31, 6.587, 16.73], [1.658, 8.161, 14.307], [9.59, 2.986, 22.174], [0.801, 9.987, 18.38], [1.072, 1.722, 16.342], [6.015, 2.863, 18.536], [1.898, 2.984, 22.12], [9.358, 1.81, 14.705], [4.66, 4.727, 20.356], [0.73, 2.893, 18.565], [8.772, 8.102, 15.984], [4.659, 8.229, 20.353], [9.586, 9.985, 22.169], [7.214, 1.274, 18.018], [7.144, 9.983, 22.119], [7.186, 8.233, 20.162], [4.661, 1.23, 20.351], [4.718, 7.481, 12.391], [1.895, 9.98, 22.116], [0.498, 6.456, 14.723], [1.033, 6.552, 18.464], [1.939, 1.236, 20.161], [1.017, 8.168, 16.446], [1.937, 8.234, 20.157], [3.12, 3.238, 15.391], [4.337, 9.979, 22.166], [4.335, 6.477, 22.168], [8.579, 5.019, 15.77], [4.937, 6.574, 16.373], [0.525, 9.986, 20.643], [4.775, 9.979, 16.837], [7.188, 4.732, 20.164], [9.586, 6.482, 22.17], [3.378, 10.1, 18.351], [7.143, 6.486, 22.119], [6.181, 8.531, 16.202], [5.778, 2.98, 20.644], [2.101, 1.234, 18.11], [0.528, 2.986, 20.645], [0.425, 9.84, 14.739], [5.967, 6.702, 18.154], [7.19, 1.235, 20.163], [6.016, 9.939, 18.478], [7.147, 2.983, 22.121], [2.063, 4.512, 18.153], [3.188, 8.228, 21.742], [8.438, 8.232, 21.747], [-0.512, 3.014, 16.169], [5.774, 6.479, 20.645], [8.441, 4.732, 21.748], [1.894, 6.484, 22.112], [3.193, 1.229, 21.745], [3.669, 8.175, 16.701], [0.145, 2.383, 13.079], [5.776, 9.981, 20.644], [-0.591, 8.234, 20.357], [5.976, 1.154, 16.372], [8.512, 2.665, 17.433], [1.77, 1.474, 13.86], [5.918, 4.526, 16.258], [8.442, 1.235, 21.748], [2.147, 8.416, 18.088], [-0.589, 1.238, 20.357], [1.939, 4.729, 20.159], [0.523, 6.483, 20.641], [8.489, 10.117, 17.704], [3.294, 9.196, 13.687], [-0.591, 4.733, 20.355], [9.496, 5.286, 13.927], [3.541, 6.263, 14.523], [8.751, 6.719, 18.128], [10.452, 6.894, 12.077], [7.272, 1.421, 13.927], [0.34, 3.847, 14.411], [0.661, 4.717, 16.708], [10.124, 9.757, 16.572], [6.447, 6.375, 14.796], [7.465, 4.71, 18.023], [3.273, 0.713, 16.076], [0.003, 0.501, 12.187], [4.767, 3.015, 16.836], [3.44, 5.484, 17.146], [2.012, 4.886, 14.995], [0.567, 10.275, 10.466]]}, "run_times": ["melt and quench of 2 cells with the learned potential PET-MAD, 64 runs (160 atoms): 2,763 to 6,867 s each on 4 vCPUs (AMD EPYC).", "r²SCAN relaxation, 128 runs (160 atoms): 96 to 1,149 s each on 16 vCPUs (AMD EPYC, Intel Xeon).", "HSE06 single point, 4 runs (160 atoms): 396 to 776 s each on 16 vCPUs (AMD EPYC, Intel Xeon)."]}